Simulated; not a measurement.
{"formula": "ErI3", "space_group": "C2/m", "property": "effective masses", "method": {"name": "r²SCAN+rVV10 without spin–orbit coupling or phonons, as the bare bands' conductivity masses, averaged over each edge's carriers at 300 K", "program": "Our DFT code and BoltzTraP2 26.3.1", "known_error": "We have no test with 4f electrons in the core, and in our tests against HSE06 with spin–orbit coupling, r²SCAN's mean masses were 8% off for the electrons of 12 semiconductors and 13% off for the holes of nine, which were mostly too light."}, "notes": ["The layers lie in the ab plane.", "A carrier's mass is the harmonic mean over directions.", "The distance to the next band is the least at one k-point, among the states within 0.1 eV of the edge.", "Spin–orbit coupling on its heavy atoms can change the masses markedly.", "Real 4f levels, which are left out, can lie within the gap, and then take the place of a band edge.", "Coordinates of k are in the reciprocal axes of the conventional cell.", "The remaining notes are on the crystal's structure and ground state.", "Er is calculated as trivalent, with its 4f electrons held in the core, so their moment and levels are left out. Its PAW file is pslibrary's, regenerated with an added f projector that was set by agreement with VASP.", "The gap in r²SCAN+rVV10 is usually too narrow, but the 4f levels that are left out, above all Pr's and Tb's, can really lie inside a wide gap, and make the real one narrower still.", "With spin–orbit coupling a gap in r²SCAN+rVV10 is usually too narrow, so it needn't be nearer the real one than the gap without.", "The ground state's values with spin–orbit coupling are our DFT code's without it, plus the changes that VASP finds in r²SCAN, since our DFT code can't add it with our PAW files that hold 4f electrons in the core."], "caution": "The crystal's structure or ground state is in some doubt; see the notes after the results.", "values": {"electron_mass_mₑ": 0.78, "electron_masses_by_direction_mₑ": {"along b": 0.56, "at 10° from [101]": 0.7, "at 10° from [10−1]": 1.5}, "electron_mass_within_layers_mₑ": 0.71, "electron_density_of_states_mass_mₑ": 1.0, "effective_density_of_conduction_states_at_300_K_per_cm3": 2.5e+19, "conduction_bottom_at": "zone-boundary point k = (0, 1, 0)", "distance_to_the_next_conduction_band_eV": 0.26, "hole_mass_mₑ": 1.3, "hole_masses_by_direction_mₑ": {"at 17° from the normal to the ab plane": 0.67, "at 17° from a": 1.7, "along b": 3.6}, "hole_mass_within_layers_mₑ": 2.1, "hole_density_of_states_mass_mₑ": 2.1, "effective_density_of_valence_states_at_300_K_per_cm3": 7.7e+19, "valence_top_at": "zone-boundary point k = (0, 1, 0)", "distance_to_the_next_valence_band_eV": 0.0}, "structure": {"cell": {"a": 7.425, "b": 12.85, "c": 7.397, "beta": 109.46}, "sites": [["Er", "4g", 0, 0.1665, 0], ["I", "4i", 0.2384, 0, 0.2515], ["I", "8j", 0.2468, 0.1711, 0.7522]], "relaxed_in": "r²SCAN+rVV10", "starting_structure": "a calculated one from the Alexandria database"}, "ground_state": {"method": "r²SCAN+rVV10", "program": "our DFT code", "energy_above_hull_meV_per_atom": 0, "magnetic_order_without_4f_moments": "none"}, "notes_on_the_results": {"notes": ["The remaining notes are on the crystal's structure and ground state.", "The ground state's band edges weren't searched for again with spin–orbit coupling, so its gap with that may be too wide."]}, "run_times": {"this_property": ["Our DFT code, r²SCAN+rVV10 single point with band energies, 5 runs (8 atoms, 3×3×3 k-mesh): from 9 s (bands at 55 k-points) to 24 s (bands at 320 k-points) on 16 vCPUs, summing to 73 s.", "Our DFT code, r²SCAN+rVV10 single point with band energies (8 atoms, 3×3×3 k-mesh, bands at 26 k-points): 19 s on 4 vCPUs (Intel Xeon).", "BoltzTraP2, band interpolation and Boltzmann transport (8 atoms, 8 bands, 595 irreducible k-points): 46 s on 4 vCPUs (Intel Xeon).", "Together these used 24 vCPU-minutes."]}}